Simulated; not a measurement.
{"formula": "Y2CSe", "space_group": "R-3m", "property": "effective masses", "method": {"name": "r²SCAN without spin–orbit coupling or phonons, as the bare bands' conductivity masses, averaged over each edge's carriers at 300 K", "program": "The DFT code and BoltzTraP2 26.3.1", "known_error": "Our tests don't cover masses that fail their checks, or that are from a gap under 0.1 eV."}, "notes": ["Carrier masses, by BoltzTraP2 on the DFT code's bands in r²SCAN without spin–orbit coupling, whose gap is 0.10 eV. They are averaged over the carriers in all of a band edge's valleys at 300 K, with one relaxation time. Below, k is in the reciprocal axes of the conventional cell. The figures in these notes are only a guide, and aren't given as values."], "caution": "Some of these results are doubtful; see the notes after them.", "structure": {"cell": {"a": 3.77, "c": 19.7}, "sites": [["Y", "6c", 0, 0, 0.2658], ["C", "3a", 0, 0, 0], ["Se", "3b", 0, 0, 0.5]], "relaxed_in": "r²SCAN", "starting_structure": "a calculated one from the Alexandria database"}, "values": {"electron_mass_mₑ": null, "hole_mass_mₑ": null}, "ground_state": {"method": "r²SCAN", "program": "dft", "energy_above_hull_meV_per_atom": 0, "magnetic_order": "none"}, "notes_on_the_results": {"notes": ["Electrons, whose edge lies at the zone-boundary point k = (0, 0.5, 1): 0.18 mₑ in the ab plane and 0.28 along c, with a harmonic mean of 0.21. Their density-of-states mass, with all bands and valleys, is 0.63 mₑ. At the edge's own wavevector, the next band lies 3.73 eV higher. Among the states within 0.1 eV of the edge, that vertical distance falls to about 3.47 eV.", "Holes, whose edge lies at Γ: 0.37 mₑ in the ab plane and 0.43 along c, with a harmonic mean of 0.39. Their density-of-states mass, with all bands and valleys, is 0.64 mₑ. Two bands meet at the edge.", "With a gap under 0.1 eV the masses are unsure, since a slight error in the levels could close it, or change a light mass greatly.", "The remaining notes are on the crystal's structure and ground state.", "In r²SCAN, a gap as narrow as this crystal's is often half the real one, or less."]}, "run_times": {"this_property": ["r²SCAN single point with band energies, 5 runs (4 atoms, 578 k-points): from 7 s (bands at 155 k-points) to 15 s (bands at 320 k-points) on 4 vCPUs (AMD EPYC), summing to 48 s.", "BoltzTraP2, band interpolation and Boltzmann transport (4 atoms, 3 bands, 457 irreducible k-points): 11 s on 4 vCPUs (AMD EPYC).", "Together these used 3.9 vCPU-minutes."]}}